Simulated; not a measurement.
{"step": "Ta(HN(CH3)2)(N(CH3)2)N* → Ta(N(CH3)2)N* + HN(CH3)2*", "face": "ε-TaN(10-11)", "about": "Part of a network of reactions for the thermal atomic layer deposition of TaN on itself. The slab was cut from the crystal at rev-vdW-DF2's lattice (a = 5.210, c = 2.913 Å), and is 9.2 Å thick, with its lowest 58% of atoms held and N outermost. In rev-vdW-DF2 it had the lowest surface energy of 12 endings with the film's own formula, of 4 low-index faces that aren't polar, each in its smallest cell. In rev-vdW-DF2's tests of this slab with Cl, CO and an adatom, a finer k-mesh than the energies' moved an energy of adsorption by up to 0.02 eV (0.7%), a wider cell (where the site was the same) by 0.006 eV (0.3%), and more held layers by 0.03 eV (1.1%), where the percentages are of those energies' mean size. Vibrations are taken on a rigid slab, so by the reduced mass the stretch of a bond to one of its N, other than H's, can be a quarter or more too low. The film is taken to be this form of the crystal, though it may grow in another, or be amorphous.", "method": "Plane-wave PAW DFT in our DFT code. rev-vdW-DF2 made the structures and vibrations, from starts that learned potentials proposed, and r²SCAN+rVV10, optB88-vdW and RPBE are single points on those structures. optB88-vdW is close kin to rev-vdW-DF2, so their agreement shows little, and RPBE has no dispersion, so it binds large fragments too weakly. A star marks what is adsorbed. Each fragment is alone in its cell on a clean face, where a film that grows is crowded and rough. Energies are electronic, with no zero-point energy unless they say so. The slab is Ta48N48, with its lowest 56 atoms held, in a cell of 1.12 nm² by 27.5 Å, with a dipole correction. Its k-mesh is 2×2 shifted for structures and 3×3 shifted for energies, which are extrapolated from a Gaussian smearing of 0.2 eV. Each energy had a search for lower electronic states. rev-vdW-DF2's also tested for a magnet, and the other methods have spin only where it found one. Wavenumbers are with the slab held still, so by the reduced mass the stretch of a bond to one of its atoms is too low, by up to about half where that atom is much the lighter. Reactants and products are each at their lowest found, and apart, from runs that aren't among those timed here. Atoms count as bonded within 1.22 times the sum of their covalent radii plus 0.1 Å, and hollows of different stacking aren't told apart.", "search": "The learned potential PET-MAD began 18 scans and 40 guesses with the bonds half made, and refined the lowest, which it also tried at 24 other places. Another learned potential climbed from 32 copies of the lowest tops. DFT tried 3 of the lowest paths, and a lower one may exist. Moves between sites and conformers are taken to be faster than the step. One calculator jumped between all these structures, which is the likely cause of any warning on its trajectory's energy.", "known_errors": ["Against 15 barriers of small molecules on Ru, Rh, Ir and NiAl, derived from measurements (three are those of functionals that match molecular beams, one of them RPBE), the mean absolute error was 0.41 eV (46% of the mean size) in rev-vdW-DF2, 0.50 (55%) in r²SCAN+rVV10, 0.35 (39%) in optB88-vdW and 0.16 (18%) in RPBE. On average rev-vdW-DF2 put the 7 from the gas 0.56 eV (77%) too low, the 5 splittings on the surface 0.29 eV (31%) too low and the 3 recombinations 0.28 eV (22%) too high. In rev-vdW-DF2, 29 differences between them of over 0.2 eV (0.87 on average) were 58% off, and 86% had the right sign. So rev-vdW-DF2 missed our pass mark (0.2 eV and 25%, with differences under 50% off and 85% right in sign). RPBE met it. Trends between faces are barely tested. No measured case had a halogen, a precursor or a large ligand, or was on Mo or a silicide.", "In all 26 whole reactions that were checked against tabulated enthalpies (of metal halides, carbonyls and RuO₄), all four methods put the way from the gaseous precursor to the film too far uphill, by a mean 1.6 to 1.9 eV a molecule (47% to 57% of the mean size). Their spread doesn't show this error, and how it's shared among the steps is unknown.", "A random 162 steps were searched again on PET-MAD alone, about three times as hard and from another seed. In rev-vdW-DF2 its top was over 0.1 eV lower (about 14% of a typical barrier) in 24, and that much higher in 11. Only 10 of the lower ones were converged saddles that lead to the products, and those were at most 0.5 eV lower.", "As a test of the program alone, VASP made r²SCAN+rVV10 single points on the same structures for 1099 steps of smaller fragments without spin. Its barriers differed from our DFT code's by a mean 0.004 eV (0.6% of their mean size), and by at most 0.03."], "outcome": "The top is a saddle that was converged on DFT's forces, with a negative curvature along its mode. DFT relaxations from its two sides gave the structures before and after it. Those could stop at 0.05 eV/Å, so either may be a shelf and no true minimum.", "top_above_the_reactants_eV": {"rev-vdW-DF2": 1.25, "r²SCAN+rVV10": 1.33, "optB88-vdW": 1.3, "RPBE": 0.77, "range": "0.56 eV, 48% of their mean size (0.08 eV without RPBE)"}, "reaction_energy_eV": {"rev-vdW-DF2": -0.09, "r²SCAN+rVV10": -0.06, "optB88-vdW": -0.05, "RPBE": -0.51, "range": "0.46 eV, 259% of their mean size (0.04 eV without RPBE)", "signs": "agree"}, "rates": {"about": "By transition-state theory, at kT/h over the highest in free energy of the top and the two sides, with no tunnelling, diffusion or count of equivalent paths. Where two fragments meet, a constant is per site, and is to be multiplied by both coverages. The adsorbate's atoms vibrate harmonically on a rigid slab, with imaginary modes and those under 50 cm⁻¹ raised to that, which understates the entropy of what is loosely bound.", "°C": [200, 300, 400], "forward": {"rev-vdW-DF2_zero_point_change_to_the_top_eV": -0.09, "rev-vdW-DF2_prefactor_over_the_top_at_300_°C_per_s": "1.3e+14", "log10_rate_constant_per_s": {"rev-vdW-DF2": [1.6, 3.9, 5.4], "r²SCAN+rVV10": [0.8, 3.2, 4.9], "optB88-vdW": [1.1, 3.5, 5.1], "RPBE": [6.7, 8.1, 9.0], "range": [5.9, 4.9, 4.1], "range_without_RPBE": [0.8, 0.7, 0.5]}}, "backward": {"rev-vdW-DF2_zero_point_change_to_the_top_eV": -0.08, "rev-vdW-DF2_prefactor_over_the_top_at_300_°C_per_s": "6.7e+12", "log10_rate_constant_per_s": {"rev-vdW-DF2": [-0.7, 1.7, 3.4], "r²SCAN+rVV10": [-1.2, 1.3, 3.0], "optB88-vdW": [-0.7, 1.7, 3.4], "RPBE": [-0.1, 2.2, 3.8], "range": [1.1, 0.9, 0.8], "range_without_RPBE": [0.5, 0.4, 0.4]}}}, "in_rev-vdW-DF2": {"apart": {"Ta(HN(CH3)2)(N(CH3)2)N*": "Ta to 1 N and 4 Ta; N to 1 Ta; N to 2 Ta", "Ta(N(CH3)2)N*": "Ta to 2 N and 4 Ta; N to 2 Ta", "HN(CH3)2*": "N to 1 Ta"}, "along_the_path": {"before": {"eV_against_the_top_on_the_structures_mesh": -0.7, "parting_Ta1–N6_Å": 2.38, "bonded": "Ta to 2 N and 4 Ta; N to 2 Ta"}, "top": {"eV_against_the_top_on_the_structures_mesh": 0.0, "parting_Ta1–N6_Å": 3.85, "bonded": "Ta to 2 N and 4 Ta; H to 1 Ta; N to 2 Ta"}, "after": {"eV_against_the_top_on_the_structures_mesh": -1.2, "parting_Ta1–N6_Å": 4.03, "bonded": "Ta to 2 N and 4 Ta; N to 1 Ta; N to 2 Ta"}}, "at_the_top": {"bonds_to_the_slab_Å": {"Ta1–N(s)": [1.99, 2.07], "Ta1–Ta(s)": [2.85, 3.01, 3.05, 3.5], "H3–Ta(s)": [2.22], "N21–Ta(s)": [2.09, 2.39]}, "own_bonds_Å": {"C2–N6": 1.45, "N6–C8": 1.46, "Ta1–N16": 2.01, "C12–N16": 1.46, "N16–C17": 1.46, "Ta1–N21": 1.89}, "bader_charge_e": 0.13, "bader_charges_e": {"Ta1": 2.11, "C2": 0.26, "N6": -0.98, "C8": 0.34, "C12": 0.34, "N16": -1.18, "C17": 0.33, "N21": -1.41}, "work_function_eV": {"clean": 4.28, "with_it": 3.2}, "d_band_centre_of_the_bonded_atoms_when_clean_eV": 0.92, "largest_move_of_a_slab_atom_Å": 0.15, "wavenumbers_cm-1": "77i 35 50 63 75 83 94 105 132 150 155 162 206 207 236 253 260 295 308 370 413 496 533 690 703 922 946 992 1044 1064 1064 1116 1127 1137 1139 1217 1242 1359 1386 1395 1408 1411 1419 1424 1429 1435 1437 1456 1462 1533 2499 2831 2849 2860 2878 2908 2921 2944 2949 3001 3002 3012 3414", "structure_Å": "Ta1 0.00 0.00 1.04; C2 -3.69 -2.82 2.10; H3 -2.95 -3.35 1.42; H4 -4.61 -2.56 1.57; H5 -3.94 -3.63 2.82; N6 -3.06 -1.65 2.69; H7 -3.76 -1.06 3.15; C8 -1.96 -1.98 3.58; H9 -1.53 -1.07 4.01; H10 -1.17 -2.49 3.00; H11 -2.25 -2.66 4.41; C12 0.90 1.54 3.55; H13 1.05 2.64 3.54; H14 1.84 1.07 3.24; H15 0.69 1.24 4.60; N16 -0.19 1.16 2.66; C17 -1.45 1.78 3.04; H18 -1.40 2.88 2.95; H19 -1.73 1.53 4.09; H20 -2.27 1.43 2.38; N21 1.55 -1.06 0.86; Ta(s) -1.63 0.28 -1.28; Ta(s) 0.33 2.91 -0.87; Ta(s) 0.44 -2.40 -0.78; N(s) 0.44 0.87 -0.78; Ta(s) 2.59 0.16 -0.48; N(s) -1.16 -1.33 0.12; Ta(s) -2.83 -2.33 -0.54"}}, "run_times": ["a search for a fragment's poses with the learned potential PET-MAD (117 atoms): 1,235 s on 16 vCPUs (Intel Xeon).", "a search for a step's saddles with the learned potential PET-MAD (117 atoms): 2,142 s on 16 vCPUs (AMD EPYC).", "rev-vdW-DF2 search for a saddle and its ends in our DFT code, with the learned potential PET-MAD choosing the steps, 2 runs (117 atoms): 2,220 to 3,521 s each on 16 vCPUs (Intel Xeon).", "rev-vdW-DF2 relaxation of a slab in our DFT code (96 atoms): 72 s on 16 vCPUs (AMD EPYC).", "rev-vdW-DF2 single point on a slab in our DFT code, with a search for lower electronic states, 3 runs (96 to 117 atoms): 88 to 1,356 s each on 16 vCPUs (AMD EPYC, Intel Xeon).", "r²SCAN+rVV10 single point on a slab in our DFT code, with a search for lower electronic states, 2 runs (96 to 117 atoms): 280 to 288 s each on 16 vCPUs (AMD EPYC).", "optB88-vdW single point on a slab in our DFT code, with a search for lower electronic states, 2 runs (96 to 117 atoms): 127 to 255 s each on 16 vCPUs (Intel Xeon).", "RPBE single point on a slab in our DFT code, with a search for lower electronic states, 2 runs (96 to 117 atoms): 80 to 103 s each on 16 vCPUs (AMD EPYC, Intel Xeon).", "searches for saddles and their ends with a learned potential, and not DFT (117 atoms): 34 s on one shared H100.", "rev-vdW-DF2 force constants of an adsorbate by finite differences in our DFT code, 4 runs (117 atoms): 868 to 2,124 s each on 16 vCPUs (AMD EPYC, Intel Xeon)."]}